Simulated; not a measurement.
{"formula": "SbOF3", "space_group": "P-1", "property": "effective masses", "method": {"name": "r²SCAN+rVV10 without spin–orbit coupling or phonons, as the bare bands' conductivity masses, averaged over each edge's carriers at 300 K", "program": "The DFT code and BoltzTraP2 26.3.1", "known_error": "We have no test on bands as narrow as its holes', whose masses depend strongly on the functional, and whose real carriers often hop as small polarons, while in our tests the electrons' masses of 12 semiconductors were 8% off HSE06's."}, "notes": ["A carrier's mass is the harmonic mean over directions.", "The distance to the next band is the least at one k-point, among the states within 0.1 eV of the edge.", "Values are capped at 50 mₑ. A heavier mass is only rough, and the interpolation's noise can make it far too light.", "Coordinates of k are in the reciprocal axes of the conventional cell.", "The remaining notes are on the crystal's structure and ground state.", "The gap of a halide in r²SCAN+rVV10 is typically 25 to 35% too narrow, by our tests."], "caution": "The crystal's structure or ground state is in some doubt; see the notes after the results.", "structure": {"cell": {"a": 5.428, "b": 7.787, "c": 8.277, "alpha": 95.45, "beta": 115.01, "gamma": 100.42}, "sites": [["Sb", "2i", 0.0284, 0.0281, 0.2103], ["Sb", "2i", 0.0877, 0.3159, 0.5736], ["O", "2i", -0.1288, 0.1097, 0.6031], ["O", "2i", -0.0315, 0.2312, 0.3215], ["F", "2i", -0.0641, 0.1413, -0.0159], ["F", "2i", 0.2336, 0.559, 0.5191], ["F", "2i", 0.184, 0.4475, 0.8003], ["F", "2i", 0.3437, 0.1038, 0.9062], ["F", "2i", 0.4011, 0.1292, 0.2699], ["F", "2i", 0.4458, 0.2766, 0.6463]], "relaxed_in": "r²SCAN+rVV10", "starting_structure": "a calculated one from the Materials Project"}, "values": {"electron_mass_mₑ": 0.71, "electron_masses_by_direction_mₑ": {"at 16° from c": 0.57, "at 10° from b": 0.67, "normal to the bc plane": 1.0}, "electron_mass_within_layers_mₑ": 0.62, "electron_density_of_states_mass_mₑ": 0.71, "effective_density_of_conduction_states_at_300_K_per_cm3": 1.5e+19, "conduction_bottom_at": "Γ", "distance_to_the_next_conduction_band_eV": 1.86, "hole_mass_mₑ": 12, "hole_masses_by_direction_mₑ": {"at 17° from a": 5.5, "at 9° from b": 19, "at 7° from the normal to the ab plane": "over 50"}, "hole_mass_within_layers_mₑ": 19, "hole_density_of_states_mass_mₑ": 11, "effective_density_of_valence_states_at_300_K_per_cm3": 9.7e+20, "valence_top_at": "zone-boundary point k = (0, 0.5, 0)", "distance_to_the_next_valence_band_eV": 0.01}, "ground_state": {"method": "r²SCAN+rVV10", "program": "dft", "energy_above_hull_meV_per_atom": 33, "magnetic_order": "none"}, "notes_on_the_results": {"notes": ["Holes, whose edge lies at the zone-boundary point k = (0, 0.5, 0): 5.47 mₑ at 17° from a, 19.3 at 9° from b and 83 at 7° from the normal to the ab plane, with a harmonic mean of 12.2. Within the layers the mass runs from 17.9 mₑ at 5° from [01−1] to 19.9 at 8° from [011], with a harmonic mean of 18.8. Their density-of-states mass, with all bands and valleys, is 11.5 mₑ. At the edge's own wavevector, the next band lies 0.14 eV lower. Among the states within 0.1 eV of the edge, that vertical distance falls to about 0.01 eV.", "The remaining notes are on the crystal's structure and ground state.", "The crystal's relaxation moved far from the starting structure.", "Another structure of this formula, one built by analogy with a form of IOF₃, in space group P2_12_12_1, whose strongest bonds, judged by their lengths, form a three-dimensional network, lies 27 meV per atom below the crystal."]}, "run_times": {"this_property": ["r²SCAN+rVV10 single point with band energies, 5 runs (20 atoms, 40 k-points): from 14 s (bands at 98 k-points) to 29 s (bands at 320 k-points) on 16 vCPUs (AMD EPYC), summing to 1.7 min.", "BoltzTraP2, band interpolation and Boltzmann transport (20 atoms, 6 bands, 586 irreducible k-points): 9 s on 4 vCPUs (AMD EPYC).", "Together these used 27 vCPU-minutes."]}}